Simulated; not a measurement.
{"formula": "CdHfO3", "space_group": "Pnma", "property": "Bader charges", "method": {"name": "r²SCAN, with Bader's analysis of the density", "program": "our DFT code", "known_error": "In our tests on over 100 crystals, our DFT code's and VASP's mean charges of an element differed by 0.01 e in the median, and by about 0.3 e at most, in perchlorates, where our DFT code's match a calculation with all the electrons."}, "notes": ["A Bader charge is not an oxidation state: in a salt it's usually smaller, and in an alloy it also counts how the atoms share the space.", "Our own script averages the atoms' charges, and gives any maximum of the density on a bond between two like atoms of a non-metal or metalloid to those atoms.", "The values leave out spin–orbit coupling.", "The remaining notes are on the crystal's structure and ground state.", "The gap in r²SCAN is typically 20 to 30% too narrow, by our tests."], "structure": {"cell": {"a": 5.666, "b": 7.978, "c": 5.504}, "sites": [["Cd", "4c", 0.045, 0.25, 0.4901], ["Hf", "4a", 0, 0, 0], ["O", "4c", 0.4516, 0.25, 0.6097], ["O", "8d", 0.1934, 0.5585, 0.6897]], "relaxed_in": "r²SCAN", "starting_structure": "a calculated one from the Materials Project"}, "values": {"mean_charges_e": {"Cd": 1.32, "Hf": 2.73, "O": -1.35}, "mean_basin_volumes_Å3": {"Cd": 14.2, "Hf": 9.8, "O": 12.7}}, "ground_state": {"method": "r²SCAN", "program": "our DFT code", "energy_above_hull_meV_per_atom": 18, "magnetic_order": "none"}, "run_times": {"this_property": ["Our DFT code, r²SCAN single point with Bader charges (20 atoms, 150 k-points): 22 s on 4 vCPUs (AMD EPYC)."]}}